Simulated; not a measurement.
{"formula": "Ba2NiPt4Sn3", "space_group": "P-4m2", "property": "relaxed structure and formation energy", "method": {"name": "r²SCAN", "program": "our DFT code", "known_error": "On magnetic metals in our tests, it missed measured formation enthalpies by 0.08 eV per atom and volumes by 2% on average. Its competing phases and elements may have used any of our builds. Put on one zero, their energies agreed within 0.13 meV per atom in nine of ten, but about one magnetic run in fifty ended in another state."}, "notes": ["A learned potential took the relaxation's first steps, and DFT finished it. No distortion of lower symmetry was looked for, except any that an order of spins or orbitals brings, so the crystal may be unstable against one.", "The values with spin–orbit coupling rest on a further run, with no atom moved and the spins started along c. All the others leave it out. In our tests on six compounds, our DFT code and VASP differed by 0.01 eV per atom on average in the coupling's effect on the formation energy.", "The hull is built from a list of measured and predicted phases of these elements, in the same method. Most of those were relaxed by a learned potential and then loosely by DFT, which in a few left the potential's cell as it was.", "In our tests the cohesive energies of 22 transition metals missed by 0.4 eV per atom on average, and a compound carries its elements' errors in proportion.", "The states at the Fermi level are averaged over about 0.1 eV.", "A label such as Pt1 counts that element's sites, in the structure's order.", "Our list of phases has no other structure of this formula, so none was compared.", "r²SCAN puts grey tin, the reference for Sn, about 0.1 eV per atom too far below white tin, the metal (against the real difference in Mehl et al., arXiv:2010.07168). So a metal's formation energy can be about 0.1 eV too high for each Sn atom, as our fit to measured intermetallics also finds, with a wide scatter. That changes its energy above the hull only where elemental Sn is a competing phase.", "r²SCAN can give a metal moments that are too large, or that the real one lacks, and can choose the wrong order."], "caution": "Some of these results are doubtful; see the notes after them.", "values": {"formation_energy_eV_per_atom": -0.676, "energy_above_hull_meV_per_atom": 106, "cohesive_energy_eV_per_atom": 4.8, "band_gap_eV": 0.0, "states_at_fermi_level_per_eV_per_atom": 0.54, "unenhanced_sommerfeld_coefficient_mJ_per_K2_per_mol_of_atoms": 1.27, "density_g_per_cm3": 10.5, "volume_Å3_per_atom": 23.25, "magnetic_order": "ferromagnetic", "kind_of_order_is_decided_in_this_method": false, "net_moment_μB_per_formula_unit": 1.07, "formation_energy_with_spin_orbit_eV_per_atom": -0.645, "band_gap_with_spin_orbit_eV": 0.0, "states_at_fermi_level_with_spin_orbit_per_eV_per_atom": 0.55, "dimensions_of_bonding": 3, "is_polar": false, "nearest_neighbours_Å": {"Ni–Pt": 2.66, "Pt–Sn": 2.66, "Ba–Ni": 3.5}, "neighbours": {"Ba": "2 Ni at 3.50 Å, 6 Sn (2 at 3.50 and 4 at 3.59 Å) and 8 Pt (4 at 3.56 and 4 at 3.59 Å) [1 more Sn at 4.05 Å]", "Ni": "4 Pt at 2.66 Å, 4 Sn at 3.30 Å and 4 Ba at 3.50 Å", "Pt1 and Pt2": "4 Sn at 2.69 Å, 4 Pt at 3.30 Å and 4 Ba at 3.59 Å", "Pt3": "2 Ni at 2.66 Å, 3 Sn (2 at 2.66 and 1 at 2.72 Å) and 4 Ba at 3.56 Å", "Sn1": "4 Pt at 2.66 Å, 4 Ni at 3.30 Å and 4 Ba at 3.50 Å", "Sn2": "5 Pt (4 at 2.69 and 1 at 2.72 Å) and 4 Ba at 3.59 Å [1 more Ba at 4.05 Å]"}, "lowest_mixture_of_other_formulas": [{"formula": "BaPt2Sn2", "space_group": "P2_1/m", "share_of_atoms": 0.75, "formation_energy_eV_per_atom": -0.869, "structure_is_from": "OQMD"}, {"formula": "BaPt2", "space_group": "Fd-3m", "share_of_atoms": 0.15, "formation_energy_eV_per_atom": -0.863, "structure_is_from": "the Materials Project"}, {"formula": "Ni", "share_of_atoms": 0.1}], "energy_above_that_mixture_meV_per_atom": 106}, "structure": {"cell": {"a": 4.673, "c": 10.65}, "sites": [["Ba", "2g", 0, 0.5, 0.2445], ["Ni", "1a", 0, 0, 0], ["Pt", "1c", 0.5, 0.5, 0.5], ["Pt", "1d", 0, 0, 0.5], ["Pt", "2g", 0, 0.5, 0.8804], ["Sn", "1b", 0.5, 0.5, 0], ["Sn", "2g", 0, 0.5, 0.6246]], "relaxed_in": "r²SCAN", "before_relaxation": {"source": "a calculated one from the Alexandria database", "space_group": "P-4m2", "cell": {"a": 4.697, "c": 10.771}, "sites": [["Ba", "2g", 0, 0.5, 0.2432], ["Ni", "1a", 0, 0, 0], ["Pt", "1c", 0.5, 0.5, 0.5], ["Pt", "1d", 0, 0, 0.5], ["Pt", "2g", 0, 0.5, 0.8788], ["Sn", "1b", 0.5, 0.5, 0], ["Sn", "2g", 0, 0.5, 0.625]]}}, "notes_on_the_results": {"notes": ["The formation energy is relative to bcc Ba, ferromagnetic fcc Ni, fcc Pt and grey Sn.", "The magnetic order is undecided, since an order that lay near or below parallel spins in rougher runs has no final run on this structure.", "A distortion to a lower symmetry shifts atoms by up to 0.04 Å, which is averaged out in the structure that is given."]}, "run_times": {"relaxation_and_ground_state": ["The learned potential PET-OMat, first guess at the structure, which DFT may not use (10 atoms): 7 s on 4 vCPUs (AMD EPYC).", "Our DFT code, r²SCAN single point, 6 runs (10 atoms): from 21 s (196 k-points, light settings) to 44 s (256 k-points, spin-polarised, light settings) on 4 vCPUs, summing to 3.3 min.", "Our DFT code, r²SCAN single point, 11 runs (spin-polarised): from 23 s (20 atoms, 108 k-points, light settings) to 88 s (40 atoms, 50 k-points, light settings) on 16 vCPUs, summing to 7.7 min.", "Our DFT code, r²SCAN relaxation, 4 runs (spin-polarised): from 25 s (10 atoms, 192 k-points, 6 steps) to 1.8 min (20 atoms, 216 k-points, 4 steps) on 16 vCPUs (AMD EPYC), summing to 4.1 min.", "Our DFT code, r²SCAN single point with band energies (10 atoms, 384 k-points, bands at 197 k-points, spin-polarised): 67 s on 16 vCPUs (Intel Xeon).", "Our DFT code, r²SCAN single point with density of states (10 atoms, 108 k-points, 864-point k-mesh for the density of states, spin-polarised): 46 s on 16 vCPUs (AMD EPYC).", "Our DFT code, r²SCAN+SOC single point with density of states (10 atoms, 108 k-points, 864-point k-mesh for the density of states): 71 s on 16 vCPUs (AMD EPYC).", "Together these used 4.2 vCPU-hours."]}}